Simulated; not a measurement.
{"fragment": "SiN", "formula": "SiN", "face": "TaSi₂(10-12)", "about": "Part of a survey of atoms and small clusters of C, B, Si and P, some with N or O, which a precursor or co-reactant might leave in the thermal atomic layer deposition of TaSi2 on itself. The slab was cut from the crystal at rev-vdW-DF2's lattice (a = 4.800, c = 6.586 Å), and is 7.6 Å thick, with its lowest 52% of atoms held and Si outermost. In rev-vdW-DF2 it had the lowest surface energy of 24 endings of 6 low-index faces that aren't polar, each in its smallest cell, at chemical potentials midway between those of the film's equilibria with its two neighbouring solids. In rev-vdW-DF2's tests of this slab with Cl, CO and an adatom, a finer k-mesh than the energies' moved an energy of adsorption by up to 0.009 eV (0.6%), a wider cell (where the site was the same) by 0.01 eV (0.7%), and more held layers by 0.06 eV (3.8%), where the percentages are of those energies' mean size.", "method": "Plane-wave PAW DFT. rev-vdW-DF2 made the structures and vibrations, from starts that learned potentials proposed, and r²SCAN+rVV10, optB88-vdW and RPBE are single points on those structures. optB88-vdW is close kin to rev-vdW-DF2, so their agreement shows little, and RPBE has no dispersion, so it binds large fragments too weakly. A star marks what is adsorbed. Each fragment is alone in its cell on a clean face, where a film that grows is crowded and rough. Energies are electronic, with no zero-point energy unless they say so. The slab is Ta27Si60, with its lowest 45 atoms held, in a cell of 1.53 nm² by 22.5 Å, with a dipole correction. Its k-mesh is 2×2 shifted for structures and 3×3 shifted for energies, which are extrapolated from a Gaussian smearing of 0.2 eV. Each energy had a search for lower electronic states. rev-vdW-DF2's also tested for a magnet, and the other methods have spin only where it found one. Free molecules and solids were relaxed in rev-vdW-DF2 too, in cells and meshes of their own, and each method has one cutoff for them and the slab. Atoms count as bonded within 1.22 times the sum of their covalent radii plus 0.1 Å, and hollows of different stacking aren't told apart. Wavenumbers are with the slab held still, so by the reduced mass the stretch of a bond to one of its atoms is too low, by up to about half where that atom is much the lighter.", "search": "The learned potential PET-MAD relaxed 40 starts, which were made by docking it at random sites. It then tried 16 changes to the lowest. Another learned potential relaxed 48 more starts. DFT relaxed 3 of the proposed structures.", "known_errors": ["Against 9 binding energies of H, O and small molecules on Ru, Rh and Ir, derived from measurements, the mean absolute error was 0.33 eV (29% of the mean size) in rev-vdW-DF2, 0.49 (43%) in r²SCAN+rVV10, 0.33 (29%) in optB88-vdW and 0.29 (25%) in RPBE. In rev-vdW-DF2, all of them were too strong. RPBE's error is mostly that of NH₃ and two alkanes, which it binds too weakly or not at all. In rev-vdW-DF2, 7 differences between them of over 0.2 eV (0.61 on average) were 25% off, and 100% had the right sign. So rev-vdW-DF2 missed our pass mark (0.2 eV and 25%, with differences under 50% off and 85% right in sign). Trends between faces are barely tested. No measured case had a halogen, a precursor or a large ligand, or was on Mo or a compound.", "No measured case had B, Si, P, a bare cluster or a C–C scission, and the error in an energy of formation grows with each atom.", "A random 75 early fragments were searched again, about three times as hard and from another seed. In rev-vdW-DF2 that found a state over 0.1 eV lower (3% of a mean formation energy) in 6 of them, by at most 0.8 eV. The larger ones among them had had about 50 to 65 starts on PET-MAD, where later ones have 112."], "first_starts_that_became_something_else_on_PET-MAD": {"N* + Si*": 2}, "formation_energy_eV": {"reaction": "NH3(g) + SiH4(g) → SiN* + 3.5 H2(g)", "rev-vdW-DF2": -1.16, "r²SCAN+rVV10": -0.94, "optB88-vdW": -1.17, "RPBE": -0.39, "range": "0.78 eV, 85% of their mean size (0.23 eV without RPBE)", "signs": "agree"}, "in_rev-vdW-DF2": {"bonded": "N to 1 Si and 2 Ta; Si to 2 Si and 2 Ta", "bonds_to_the_slab_Å": {"N1–Si(s)": [1.81], "N1–Ta(s)": [2.17, 2.24], "Si2–Si(s)": [2.6, 2.62], "Si2–Ta(s)": [2.95, 2.99]}, "own_bonds_Å": {"N1–Si2": 1.8}, "bader_charge_e": -1.24, "bader_charges_e": {"N1": -2.03, "Si2": 0.79}, "work_function_eV": {"clean": 4.94, "with_it": 4.87}, "d_band_centre_of_the_bonded_atoms_when_clean_eV": 0.59, "largest_move_of_a_slab_atom_Å": 0.73, "wavenumbers_cm-1": "186 201 266 383 439 719", "poses_and_their_eV_above_it_on_the_structures_mesh": [["N to 1 Si and 2 Ta; Si to 2 Si and 2 Ta", 0.0], ["N to 1 Si and 2 Ta; Si to 2 Si and 1 Ta", 0.25], ["N to 2 Si and 1 Ta; Si to 1 Si and 2 Ta", 0.3]], "structure_Å": "N1 0.00 0.00 -0.01; Si2 0.46 1.51 0.86; Ta(s) -1.18 1.05 -1.60; Ta(s) 1.79 -0.11 -1.23; Si(s) -1.25 -1.31 -0.12; Si(s) -0.35 3.49 -0.66; Si(s) 2.58 2.36 -0.39"}, "run_times": ["a search for a fragment's poses with the learned potential PET-MAD (89 atoms): 236 s on 16 vCPUs (Intel Xeon).", "relaxations with a learned potential, and not DFT (89 atoms): 6 s on one shared H100.", "rev-vdW-DF2 relaxation of a slab, 4 runs (87 to 89 atoms): 36 to 167 s each on 16 vCPUs (AMD EPYC, Intel Xeon).", "rev-vdW-DF2 single point on a slab, with a search for lower electronic states, 3 runs (87 to 89 atoms): 24 to 910 s each on 16 vCPUs (AMD EPYC, Intel Xeon).", "r²SCAN+rVV10 single point on a slab, with a search for lower electronic states, 2 runs (87 to 89 atoms): 109 to 192 s each on 16 vCPUs (AMD EPYC).", "optB88-vdW single point on a slab, with a search for lower electronic states, 2 runs (87 to 89 atoms): 45 to 158 s each on 16 vCPUs (AMD EPYC, Intel Xeon).", "RPBE single point on a slab, with a search for lower electronic states, 2 runs (87 to 89 atoms): 39 to 53 s each on 16 vCPUs (AMD EPYC, Intel Xeon).", "rev-vdW-DF2 force constants of an adsorbate by finite differences in the DFT code (89 atoms): 222 s on 16 vCPUs (AMD EPYC)."]}